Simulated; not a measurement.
{"formula": "Ti2NbSi2", "space_group": "P4/mbm", "property": "orbital make-up of the electronic states", "method": {"name": "r²SCAN, with Löwdin's projections of the states", "program": "our DFT code", "known_error": "In our tests on 61 crystals, our DFT code and VASP agreed within 0.05 eV on a centre and 1 point on a share nine times in ten, but another choice of orbitals often changes a share by 10 to 60% of itself, and typically moves a centre by 0.1 eV, or by 0.3 for an early metal's d and 0.7 for a metal's p."}, "notes": ["Our DFT code projects the states on free atoms' orbitals, made orthogonal by Löwdin's method, and our own script averages over energy, so counts and shares are approximate.", "A shell's centre is the mean energy of the middle 80% of its filled states, over all its element's atoms, and its marks are the means around their 10% and 90% points. Its count includes its share of the bonds, so a formally empty shell has one too.", "Energies are from the Fermi level, and states are counted down to −17 eV. A shell may have gaps between its marks, so its centre is a mean and needn't be a level. Weight in a distant band can pull a mark far out, and the centre too.", "Densities of states are of both spins, and are converged to about 5%, except beside narrow peaks and in dips. Those at the Fermi level are averaged over about 0.1 eV, so beside a steep edge they take in its tail.", "The rest of the states lies in shells that aren't named, such as most elements' outer s, or in no orbital, as between the atoms. Most metals' empty p shells aren't projected on, so their neighbours' counts and shares take in part of that weight."], "structure": {"cell": {"a": 6.7, "c": 3.419}, "sites": [["Ti", "4g", 0.1731, 0.6731, 0], ["Nb", "2b", 0, 0, 0.5], ["Si", "4h", 0.3744, 0.8744, 0.5]], "relaxed_in": "r²SCAN", "starting_structure": "a calculated one from the Alexandria database"}, "values": {"filled_shells": {"Ti 3d": {"electrons_per_atom": 3.0, "centre_eV": -1.8, "lower_mark_eV": -5.0, "upper_mark_eV": -0.4}, "Nb 4d": {"electrons_per_atom": 4.4, "centre_eV": -1.85, "lower_mark_eV": -5.1, "upper_mark_eV": -0.5}, "Si 3p": {"electrons_per_atom": 3.0, "centre_eV": -3.42, "lower_mark_eV": -6.5, "upper_mark_eV": -1.5}}, "states_at_the_fermi_level_per_eV_per_atom": 0.45, "mean_states_per_eV_per_atom_in_ranges_from_the_fermi_level": {"−1.5 to 0 eV": 0.82, "−0.3 to 0 eV": 0.54, "0 to 0.3 eV": 0.37, "0 to 1.5 eV": 0.56}, "shares_at_the_fermi_level_percent": {"Ti 3d": 58, "Nb 4d": 24, "Si 3p": 8, "the rest": 9}, "states_at_the_fermi_level_per_eV_per_atom_of_its_element": {"Ti 3d": 0.65, "Nb 4d": 0.54, "Si 3p": 0.094}}, "ground_state": {"method": "r²SCAN", "program": "our DFT code", "energy_above_hull_meV_per_atom": 21, "magnetic_order": "none"}, "notes_on_the_results": {"notes": ["Within 1.5 eV of the Fermi level the density of states, per eV and atom and averaged over about 0.1 eV, is highest (1.27) at −1.40 eV. It stays above half of that from −2.28 to −0.28 eV, which reaches beyond those 1.5 eV. Within 1.5 eV of the Fermi level it is lowest (0.30) at +0.50 eV."]}, "run_times": {"this_property": ["Our DFT code, r²SCAN single point with density of states (10 atoms, 360 k-points, 1,900-point k-mesh for the density of states): 14 s on 16 vCPUs (AMD EPYC)."]}}